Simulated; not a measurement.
{"formula": "CrO3", "space_group": "Ama2", "property": "band gap under pressure", "method": {"name": "r²SCAN+rVV10, from cells of slightly less and more volume with the shape and atoms relaxed, at 0 K", "program": "dft", "known_error": "In our tests of r²SCAN on nine mostly stiff crystals without moments, the gap's dE/d ln V was on average 1.0 eV from the measured one and its dE/dP 7 meV per GPa, though a soft crystal's error per GPa can be many times that."}, "notes": ["Its molecules, chains or layers are only weakly bound to one another, so the modulus, and any slope per GPa, is rough.", "The remaining notes are on the crystal's structure and ground state.", "The gap in r²SCAN+rVV10 is typically 20 to 30% too narrow, by our tests."], "structure": {"cell": {"a": 5.684, "b": 8.253, "c": 4.683}, "sites": [["Cr", "4b", 0.25, 0.1033, 0], ["O", "4a", 0, 0, 0.1158], ["O", "4b", 0.25, 0.1192, 0.6679], ["O", "4b", 0.25, 0.2778, 0.1313]], "relaxed_in": "r²SCAN+rVV10", "starting_structure": "a calculated one from the Materials Project"}, "values": {"gap_slope_with_pressure_meV_per_GPa": -101, "gap_slope_with_log_volume_eV": 1.97, "least_direct_gap_slope_with_log_volume_eV": 1.98, "hydrostatic_bulk_modulus_GPa": 19.5}, "ground_state": {"method": "r²SCAN+rVV10", "program": "dft", "energy_above_hull_meV_per_atom": 43, "band_gap_eV": 2.25, "magnetic_order": "none"}, "notes_on_the_results": {"notes": ["With 2% less and more volume (steps of 0.02 in ln V), and the shape and atoms relaxed, the pressure changes by +0.43 and −0.36 GPa, which is a bulk modulus of 19.5 GPa. Each 1% of volume changes a by 0.09%, b by 0.56% and c by 0.36%.", "The r²SCAN+rVV10 gap changes by −40 meV when squeezed and by +39 meV when stretched, so dE/d ln V is 1.97 eV and dE/dP is −100.9 meV per GPa.", "The least direct gap changes by −40 meV when squeezed and by +39 meV when stretched, so its dE/d ln V is 1.98 eV and its dE/dP is −101.5 meV per GPa."]}, "run_times": {"this_property": ["r²SCAN+rVV10 relaxation in a fixed cell, 8 runs (8 atoms, 384 k-points): from 6 s (1 step) to 15 s (6 steps) on 16 vCPUs (AMD EPYC), summing to 74 s.", "r²SCAN+rVV10 single point with band energies, 3 runs (8 atoms, 90 k-points): from 9 s (bands at 57 k-points) to 14 s (bands at 61 k-points) on 4 vCPUs, summing to 32 s.", "Together these used 22 vCPU-minutes."]}}